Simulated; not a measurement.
{"formula": "La2Ag2In", "space_group": "P4/mbm", "property": "plasma frequency and Fermi velocity", "method": {"name": "r²SCAN", "program": "The DFT code and BoltzTraP2 26.3.1", "known_error": "In our tests on 28 metals, its plasma frequencies missed the measured ones by 13% in the median and were mostly too high, most of all in the magnets Fe and FeSn, at 1.7 and 2.6 times the measured."}, "notes": ["BoltzTraP2 interpolated the bands from 1296 irreducible k-points. The sums over the Fermi surface are at 300 K, without spin–orbit coupling. The plasma frequency is Drude's, unscreened. All electrons are taken to have one mean free path λ, which isn't calculated. Correlations that make electrons heavier are left out."], "values": {"plasma_frequency_eV": 3.29, "rms_fermi_velocity_1e5_m_per_s": 3.88, "resistivity_times_mean_free_path_1e-16_ohm_m2": 18.6, "lowest_plasma_frequency_eV": 2.96, "highest_plasma_frequency_eV": 3.87, "resistivity_times_mean_free_path_along_best_axis_1e-16_ohm_m2": 13.9, "resistivity_times_mean_free_path_along_worst_axis_1e-16_ohm_m2": 22.3}, "structure": {"cell": {"a": 8.141, "c": 4.115}, "sites": [["La", "4g", 0.1782, 0.6782, 0], ["Ag", "4h", 0.3774, 0.8774, 0.5], ["In", "2b", 0, 0, 0.5]], "relaxed_in": "r²SCAN", "starting_structure": "a calculated one from the Open Quantum Materials Database"}, "ground_state": {"method": "r²SCAN", "program": "dft", "energy_above_hull_meV_per_atom": 16, "magnetic_order": "none"}, "notes_on_the_results": {"notes": ["The plasma frequency is 2.96 eV in the ab plane and 3.87 along c, with a root mean square of 3.29. On their own k-mesh, these sums have 0.75 states per eV and atom at the Fermi level.", "The resistivity times λ is 22.3 × 10⁻¹⁶ Ω m² in the ab plane and 13.9 along c, with a harmonic mean of 18.6.", "The remaining notes are on the crystal's structure and ground state.", "The crystal lies 16 meV per atom above another structure of this formula, one built by analogy with a form of Sm₂Ni₂In, in space group Cmmm."]}, "run_times": {"this_property": ["r²SCAN single point with band energies (10 atoms, 160 k-points, bands at 42 k-points): 30 s on 4 vCPUs (Intel Xeon).", "r²SCAN single point with band energies, 9 runs (10 atoms, 160 k-points): from 10 s (bands at 90 k-points) to 70 s (bands at 320 k-points) on 16 vCPUs, summing to 4.5 min.", "BoltzTraP2, band interpolation and Boltzmann transport, 5 runs (10 atoms): from 4 s (8 bands, 42 irreducible k-points) to 15 s (9 bands, 1,296 irreducible k-points) on 4 vCPUs, summing to 34 s.", "Together these used 77 vCPU-minutes."]}}